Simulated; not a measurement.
{"formula": "CaFeB", "space_group": "P4/nmm", "property": "Bader charges", "method": {"name": "r²SCAN+rVV10, with Bader's analysis of the density", "program": "our DFT code", "known_error": "In our tests on over 100 crystals, our DFT code's and VASP's mean charges of an element differed by 0.01 e in the median, and by about 0.3 e at most, in perchlorates, where our DFT code's match a calculation with all the electrons."}, "notes": ["A Bader charge is not an oxidation state: in a salt it's usually smaller, and in an alloy it also counts how the atoms share the space.", "Our own script averages the atoms' charges, and gives any maximum of the density on a bond between two like atoms of a non-metal or metalloid to those atoms.", "Electrons between the atoms, as in an electride, count as an atom's unless the density has a maximum there.", "The remaining notes are on the crystal's structure and ground state.", "r²SCAN puts the magnetic metals Cr, Fe and Co too low in energy beside many of their compounds, so one that has been made can seem unstable, most of all where that element is among its competing phases.", "r²SCAN+rVV10 can give a metal moments that are too large, or that the real one lacks, and can choose the wrong order."], "caution": "Some of these results are doubtful; see the notes after them.", "structure": {"origin_choice": 2, "cell": {"a": 3.609, "c": 8.094}, "sites": [["Ca", "2c", 0.25, 0.25, 0.2932], ["Fe", "2a", 0.75, 0.25, 0], ["B", "2c", 0.25, 0.25, 0.898]], "relaxed_in": "r²SCAN+rVV10", "starting_structure": "a calculated one, made by putting other elements into a structure from the Materials Project or the Crystallography Open Database and relaxing it with the learned potential PET-OMat"}, "values": {"mean_charges_e": {"Ca": null, "Fe": 0.05, "B": -1.0}, "mean_basin_volumes_Å3": {"Ca": 19.9, "Fe": 12.0, "B": 16.3}, "electrons_outside_the_atoms_per_formula_unit": null}, "ground_state": {"method": "r²SCAN+rVV10", "program": "our DFT code", "energy_above_hull_meV_per_atom": 90, "magnetic_order": "ferromagnetic", "kind_of_order_is_decided_in_this_method": false}, "notes_on_the_results": {"notes": ["The density has maxima away from the nuclei, whose 0.22 electrons per formula unit belong to no atom.", "Some are so faint that a small change of the density could remove them. Ca has +1.17 e with them and about +0.95 without, so its charge is not settled.", "The basins leave out 9% of the cell, where the density is under 0.001 electrons per bohr³ or belongs to no atom.", "The remaining notes are on the crystal's structure and ground state.", "The magnetic order is undecided, since the lowest states are too close to rank with confidence."]}, "run_times": {"this_property": ["Our DFT code, r²SCAN+rVV10 single point with Bader charges (6 atoms, 784 k-points, spin-polarised): 44 s on 4 vCPUs (AMD EPYC)."]}}